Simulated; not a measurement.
{"formula": "BiFeOTe2", "space_group": "P1", "property": "phonon spectrum", "method": {"name": "harmonic phonons by finite displacements in r²SCAN", "program": "Our DFT code for the forces and phonopy 4.13 for the interpolation, with our own scripts for the force constants and sums", "known_error": "In our tests of r²SCAN, 11 of 136 crystals with a measured structure had an imaginary mode, and in 7 crystals whose lowest mode was at 20i to 73i cm⁻¹, VASP's lay within 9 cm⁻¹ of it."}, "notes": ["The force constants are from frozen waves at 8 distinct wavevectors, on a superlattice that is at least 8 Å across.", "The electrons are smeared by 0.15 eV, which weakens any anomaly that comes from the Fermi surface.", "The zone's boundary is listed only where a wave doubles the cell.", "The k-points can move a metal's low modes far: in our tests a denser mesh raised one by half in one metal, and made a large imaginary one real in another.", "The dispersion's lines are in the reciprocal axes of the conventional cell, and run from Γ up to the wave that doubles the primitive cell. A point with * is interpolated, which is least sure for the lowest branches, and can make a real mode imaginary. On a superlattice under 10 Å across, a low mode with * can be off by half or more, as one was in our test of HfVGe.", "A negative frequency is an imaginary one.", "Wavevectors q are in the reciprocal axes of the conventional cell.", "The vibrations are calculated without spin–orbit coupling, which can shift them with such heavy atoms.", "The remaining notes are on the crystal's structure and ground state.", "r²SCAN can give a metal moments that are too large, or that the real one lacks, and can choose the wrong order."], "caution": "Some of these results are doubtful; see the notes after them.", "values": {"has_imaginary_modes": true, "most_imaginary_frequency_cm-1": -52, "most_imaginary_at": "q = (1/2, 1/2, 1/2)", "highest_frequency_cm-1": 495, "optical_frequencies_at_gamma_cm-1": [35, 38, 45, 50, 52, 64, 67, 80, 81, 92, 92, 94, 96, 103, 113, 127, 131, 138, 170, 187, 236, 256, 270, 373, 390, 436, 458], "frequencies_at_zone_boundary_cm-1": {"q = (1/2, 1/2, 1/2)": [-52, 42, 45, 48, 55, 56, 62, 67, 77, 78, 80, 84, 89, 101, 103, 110, 112, 113, 115, 126, 128, 164, 176, 239, 257, 281, 367, 375, 409, 480], "q = (1/2, 1/2, 0)": [-49, 35, 43, 50, 55, 57, 63, 73, 74, 76, 86, 86, 93, 95, 103, 106, 111, 113, 117, 126, 128, 164, 173, 239, 258, 280, 367, 374, 407, 480], "q = (0, 0, 1/2)": [17, 23, 28, 32, 33, 39, 42, 58, 59, 60, 74, 87, 91, 91, 95, 102, 107, 119, 123, 131, 136, 171, 184, 237, 255, 270, 372, 388, 434, 458], "q = (0, 1/2, 0)": [28, 31, 36, 40, 43, 50, 54, 62, 72, 82, 83, 88, 90, 95, 99, 101, 111, 113, 119, 124, 148, 149, 183, 231, 233, 302, 366, 379, 407, 495], "q = (0, 1/2, 1/2)": [28, 31, 32, 40, 48, 50, 52, 62, 73, 77, 84, 89, 91, 92, 103, 108, 110, 111, 115, 129, 146, 149, 182, 231, 233, 302, 370, 378, 411, 493], "q = (1/2, 0, 1/2)": [30, 41, 48, 56, 58, 60, 62, 71, 74, 76, 78, 87, 94, 99, 104, 108, 114, 116, 123, 130, 132, 163, 187, 233, 236, 281, 363, 369, 442, 456], "q = (1/2, 0, 0)": [31, 47, 50, 54, 58, 60, 64, 69, 76, 81, 83, 88, 91, 98, 102, 105, 110, 116, 122, 132, 135, 164, 186, 231, 238, 280, 363, 370, 442, 457]}, "dispersion_cm-1": {"(ζ, 0, 0)": {"ζ = 0": [0, 0, 0, 35, 38, 45, 50, 52, 64, 67, 80, 81, 92, 92, 94, 96, 103, 113, 127, 131, 138, 170, 187, 236, 256, 270, 373, 390, 436, 458], "ζ = 1/6*": [-22, -12, 18, 33, 41, 52, 55, 66, 70, 75, 77, 88, 93, 95, 98, 101, 105, 114, 127, 128, 136, 169, 186, 235, 250, 272, 370, 386, 437, 458], "ζ = 1/4*": [-17, 15, 24, 38, 46, 57, 60, 68, 75, 77, 79, 87, 95, 98, 101, 103, 108, 114, 126, 129, 133, 167, 186, 234, 245, 274, 367, 381, 439, 458], "ζ = 1/2": [31, 47, 50, 54, 58, 60, 64, 69, 76, 81, 83, 88, 91, 98, 102, 105, 110, 116, 122, 132, 135, 164, 186, 231, 238, 280, 363, 370, 442, 457]}, "(0, ζ, 0)": {"ζ = 0": [0, 0, 0, 35, 38, 45, 50, 52, 64, 67, 80, 81, 92, 92, 94, 96, 103, 113, 127, 131, 138, 170, 187, 236, 256, 270, 373, 390, 436, 458], "ζ = 1/4*": [19, 21, 31, 39, 43, 48, 55, 56, 63, 70, 79, 87, 91, 94, 96, 101, 106, 115, 122, 125, 144, 161, 185, 234, 239, 290, 370, 383, 418, 480], "ζ = 1/2": [28, 31, 36, 40, 43, 50, 54, 62, 72, 82, 83, 88, 90, 95, 99, 101, 111, 113, 119, 124, 148, 149, 183, 231, 233, 302, 366, 379, 407, 495]}, "(0, 0, ζ)": {"ζ = 0": [0, 0, 0, 35, 38, 45, 50, 52, 64, 67, 80, 81, 92, 92, 94, 96, 103, 113, 127, 131, 138, 170, 187, 236, 256, 270, 373, 390, 436, 458], "ζ = 1/4*": [11, 14, 19, 33, 36, 41, 48, 56, 62, 64, 76, 84, 90, 92, 95, 100, 104, 116, 126, 130, 137, 171, 186, 236, 255, 270, 372, 389, 435, 458], "ζ = 1/2": [17, 23, 28, 32, 33, 39, 42, 58, 59, 60, 74, 87, 91, 91, 95, 102, 107, 119, 123, 131, 136, 171, 184, 237, 255, 270, 372, 388, 434, 458]}}, "density_of_states": {"bin_width_cm-1": 25, "percent_of_modes": [3, 11, 15, 17, 16, 6, 3, 3, 0, 6, 2, 3, 0, 0, 5, 2, 2, 1, 2, 2], "percent_imaginary": 2.0}, "mean_frequency_cm-1": null, "zero_point_energy_meV_per_atom": null, "vibrational_entropy_J_per_K_mol_atoms": null, "isochoric_heat_capacity_J_per_K_mol_atoms": null}, "structure": {"cell": {"a": 4.001, "b": 6.114, "c": 9.897, "alpha": 90.23, "beta": 90.04, "gamma": 106.41}, "sites": [["Bi", "1a", 0, 0, 0], ["Bi", "1a", 0.3997, 0.0055, 0.3227], ["Fe", "1a", 0.2135, 0.5037, 0.1602], ["Fe", "1a", 0.7047, 0.5032, 0.663], ["O", "1a", 0.0559, 0.1792, 0.1994], ["O", "1a", 0.3499, 0.8292, 0.122], ["Te", "1a", 0.1016, 0.2195, 0.608], ["Te", "1a", 0.3033, 0.7884, 0.7162], ["Te", "1a", 0.6359, 0.3912, 0.9458], ["Te", "1a", 0.7625, 0.6172, 0.3767]], "relaxed_in": "r²SCAN", "starting_structure": "a calculated one, made by putting other elements into a structure from the Materials Project or the Crystallography Open Database and relaxing it with the learned potential PET-OMat"}, "ground_state": {"method": "r²SCAN", "program": "our DFT code", "energy_above_hull_meV_per_atom": 271, "magnetic_order": "antiferromagnetic"}, "notes_on_the_results": {"notes": ["The imaginary modes weren't calculated again with more k-points, although too few can make one where the bands are steep.", "There are imaginary modes at 2 of the 8 wavevectors that were calculated. The lowest calculated mode is 52i cm⁻¹ at q = (1/2, 1/2, 1/2). It has 90% of its kinetic energy on Te. Te moves furthest. So in r²SCAN the crystal would distort at 0 K, but that functional can invent such a mode in a magnetic metal. In our test it gave a stable ferromagnet (hcp Co) a mode of about 250i cm⁻¹ in two codes, where PBEsol has a real one at 266 cm⁻¹.", "The sums over the modes don't count as values, since they need every mode to be real. With every imaginary mode, which is 2.0% of all, taken as a real one of the same size, the sums over the zone give a mean frequency of 147 cm⁻¹, a zero-point energy of 27.4 meV per atom, and at 298 K an entropy of 42.3 and a heat capacity of 23.4 J/(K·mol of atoms). The lowest gap in the spectrum runs from 189 to 231 cm⁻¹.", "It's calculated as a metal, without LO–TO splitting, so if the real crystal has a gap, the top of each band of modes may be too low.", "The forces are those of its calculated antiferromagnetic order at 0 K.", "The remaining notes are on the crystal's structure and ground state.", "The crystal's relaxation began in space group C2/m with 10 atoms in the primitive cell, and didn't keep that symmetry."]}, "run_times": {"this_property": ["Our DFT code, r²SCAN single point, 280 runs (spin-polarised): from 67 s (20 atoms, 160 k-points) to 5.6 min (40 atoms, 80 k-points) on 16 vCPUs (AMD EPYC), summing to 16 h.", "phonopy, phonon spectrum and thermal properties from given force constants (10 atoms): 3 s on 4 vCPUs (Intel Xeon).", "phonopy, phonon density of states from given force constants (10 atoms): 2 s on 4 vCPUs (Intel Xeon).", "phonopy, phonon dispersion from given force constants (10 atoms): 1 s on 4 vCPUs (Intel Xeon).", "Together these used 252 vCPU-hours."]}}